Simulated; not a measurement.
{"fragment": "AlI3", "formula": "AlI3", "covered_by": "PF3*, 3 in the cell, or 3.3 a nm²", "face": "CoAl(110)", "about": "Part of a network of reactions for the thermal atomic layer deposition of CoAl on itself. The slab was cut from the crystal at rev-vdW-DF2's lattice (a = 2.839 Å), and is 6.2 Å thick, with its lowest 50% of atoms held and Al and Co outermost. It's the face that NiAl and RhAl have lowest in rev-vdW-DF2, and its surface energy is 5% above that of CoAl's own lowest, (210), at the middle of the film's range of chemical potentials. In rev-vdW-DF2's tests of this slab with Cl, CO and an adatom, a finer k-mesh than the energies' moved an energy of adsorption by up to 0.02 eV (0.8%), a wider cell (where the site was the same) by 0.006 eV (0.3%), and more held layers by 0.04 eV (1.9%), where the percentages are of those energies' mean size. The clean slab has no moment in rev-vdW-DF2, but r²SCAN+rVV10 has a magnetic state that is 41 meV an atom lower, which isn't used.", "method": "Plane-wave PAW DFT in our DFT code. rev-vdW-DF2 made the structures and vibrations, from starts that learned potentials proposed, and r²SCAN+rVV10, optB88-vdW and RPBE are single points on those structures. optB88-vdW is close kin to rev-vdW-DF2, so their agreement shows little. RPBE has no dispersion, so it binds large fragments too weakly, to the slab and to each other. A star marks what is adsorbed. Energies are electronic, with no zero-point energy unless they say so. PET-MAD ran with D3 dispersion. The slab is Al32Co32, with its lowest 32 atoms held, in a cell of 0.91 nm² by 27.5 Å, with a dipole correction. Its k-mesh is 2×2 shifted for structures and 3×3 shifted for energies, which are extrapolated from a Gaussian smearing of 0.2 eV. Each energy had a search for lower electronic states. rev-vdW-DF2's also tested for a magnet, and the other methods have spin only where it found one. In a bond or a structure the slab's atoms are marked (s) and the layer's (l), and z is from the slab's highest atom under the layer alone. Atoms count as bonded within 1.22 times the sum of their covalent radii plus 0.1 Å, and hollows of different stacking aren't told apart. Wavenumbers are with the slab held still, so by the reduced mass the stretch of a bond to one of its atoms is too low, by up to about half where that atom is much the lighter. The layer is held still too, so the stretch of a heavy atom's bond to one of its light atoms can be several times too low. The layer's copies are spectators, and whatever the equation names is added to them. Every structure has that same count, which stay whole on the slab but are arranged anew, and its energy is taken against the layer alone, as its own search arranged it, which needn't be the lowest way. What is added can squeeze the spectators into the rest of a small cell, which can cost more than on a wide face at this coverage. Only a metal atom that is added, bare or in a complex, may bond to spectators, and not if one of its ligands is their like. Any other bond to one counts as another species, and so as another step. Whether such a layer would form, or last at a process's temperature, isn't tested here.", "the_layer_alone_in_rev-vdW-DF2": {"copies_by_their_bonds": {"P to 1 Co": 3}}, "known_errors": ["Against 9 binding energies of H, O and small molecules on Ru, Rh and Ir, derived from measurements, the mean absolute error was 0.33 eV (29% of the mean size) in rev-vdW-DF2, 0.49 (43%) in r²SCAN+rVV10, 0.33 (29%) in optB88-vdW and 0.29 (25%) in RPBE. In rev-vdW-DF2, all of them were too strong. RPBE's error is mostly that of NH₃ and two alkanes, which it binds too weakly or not at all. In rev-vdW-DF2, 7 differences between them of over 0.2 eV (0.61 on average) were 25% off, and 100% had the right sign. So rev-vdW-DF2 missed our pass mark (0.2 eV and 25%, with differences under 50% off and 85% right in sign). Trends between faces are barely tested. No measured case had a halogen, a precursor or a large ligand, or was on Mo or a compound.", "In all 26 whole reactions that were checked against tabulated enthalpies (of metal halides, carbonyls and RuO₄), all four methods put the way from the gaseous precursor to the film too far uphill, by a mean 1.6 to 1.9 eV a molecule (47% to 57% of the mean size). Their spread doesn't show this error, and how it's shared among the steps is unknown.", "That check is of clean faces. Among spectators only two values were checked, water's binding among O on Ru and CO's barrier to burning among O on Rh (with 0.44 of a layer, against the measured 0.5), and the mean absolute error was 0.18 eV (20% of the mean size) in rev-vdW-DF2, 0.33 (37%) in r²SCAN+rVV10, 0.18 (21%) in optB88-vdW and 0.27 (30%) in RPBE. These are too few for a pass.", "A lower arrangement may exist. A fragment that is no step's reactant has seldom had such a start.", "Of 161 random states and tops on covered faces, a search twice as long from another seed found one lower by over 0.1 eV for 29 (18%), by 1.12 eV at most, and only a higher one for 25. It found one for 1 of the 2 that had none.", "In 14 random cases with no spin in the narrower cells, VASP's r²SCAN+rVV10 gave the saddles' heights over their two ends within 0.008 eV of this program's on average (1.0% of their mean size), and 0.04 eV at worst."], "search": "The learned potential PET-MAD relaxed 56 starts, and then 32 changes to the lowest. The starts brought the free molecule down onto the layer or into a hole in it, or took its poses from the clean face, so a lower form may lie behind a barrier. Some were set aside, as a spectator broke up (18 starts); it broke up (4 starts); a spectator rose out of contact with the slab (1 start). Another learned potential relaxed the lowest again. DFT relaxed 4 of the proposed structures.", "reaction": "AlI3(g) → AlI3*", "its_energy_eV": {"covered": {"rev-vdW-DF2": -2.22, "r²SCAN+rVV10": -2.66, "optB88-vdW": -2.18, "RPBE": 0.02, "range": "2.68 eV, 151% of their mean size (0.48 eV without RPBE)", "signs": "too near zero to tell"}, "clean": {"rev-vdW-DF2": -3.56, "r²SCAN+rVV10": -3.9, "optB88-vdW": -3.36, "RPBE": -2.09}}, "rise_from_the_clean_face_eV": {"rev-vdW-DF2": 1.33, "r²SCAN+rVV10": 1.24, "optB88-vdW": 1.18, "RPBE": 2.11, "range": "0.93 eV, 63% of their mean size (0.15 eV without RPBE)", "signs": "agree"}, "entrance": "PET-MAD pressed the molecule through the layer onto the slab and lifted it off in several ways, and DFT relaxed only the highest point of the lowest one or two, with the height of its centre held and springs that keep its bonds from stretching far, which can raise it. A point whose layer then moved by over 0.8 Å is passed over, so the easiest way in may be lower. It lay 4.6 Å from the slab, and at -0.30 eV against the free molecule in rev-vdW-DF2. So no clear barrier over the gas was seen, but the potential may hide one further in.", "in_rev-vdW-DF2": {"bonded": "Al to 1 Al and 1 Co; I to 1 Co; I to 2 Al and 1 Co", "bonded_on_the_clean_face": "Al to 2 Al and 2 Co; I to 2 Al and 2 Co (×2)", "bonds_to_the_slab_Å": {"Al1–Co(s)": [2.31], "Al1–Al(s)": [3.0], "I3–Co(s)": [2.6], "I4–Co(s)": [2.67], "I4–Al(s)": [3.03, 3.08]}, "own_bonds_Å": {"Al1–I2": 2.53, "Al1–I3": 2.72, "Al1–I4": 2.83}, "bader_charge_e": 0.25, "bader_charges_e": {"Al1": 1.73, "I2": -0.63, "I3": -0.41, "I4": -0.44}, "work_function_eV": {"the_layer_alone": 5.49, "with_it": 5.47}, "wavenumbers_cm-1": "41 46 54 69 85 96 97 102 111 184 209 386", "to_the_nearest_spectators_Å": ["I4–P(l) 3.42", "I4–P(l) 3.45", "I3–P(l) 3.68"], "structure_Å": "Al1 0.00 0.00 2.09; I2 0.17 0.88 4.45; I3 -1.88 -1.92 2.49; I4 2.09 -1.88 2.41; Al(s) 2.07 -0.07 -0.08; Co(s) -0.35 -0.02 -0.20; Co(s) -2.01 -2.38 -0.07; Al(s) 0.42 -2.39 -0.07; Co(s) 2.89 -2.40 -0.08; P(l) 1.28 -5.18 2.00; P(l) 4.71 0.33 2.00; P(l) -3.90 -4.96 2.03"}, "doubts": ["Some of these results are doubtful; see the notes after them."], "notes_on_the_results": {"doubts": ["In rev-vdW-DF2 2 of 4 starts of AlI3* didn't stay as they were. The lowest of those bonded to a spectator, or changed or pushed off one, 0.48 eV below the given state, which may be short-lived.", "On PET-MAD 92 of 112 starts of AlI3* on the clean face broke up, so it may split as it lands. Its state is only the lowest that stayed whole.", "In AlI3* on the clean face one Al–I bond is 3.16 Å, against another's 2.51, so that ligand has nearly left.", "In AlI3* on the clean face one Al–I bond is 3.16 Å, against another's 2.51, so that ligand has nearly left."]}, "run_times": ["a search for a fragment's layers with the learned potential PET-MAD (96 atoms): 2,030 s on 16 vCPUs (AMD EPYC).", "anneals by molecular dynamics, and relaxations with a learned potential, and not DFT (76 atoms): 91 s on one shared H100.", "relaxations with a learned potential, and not DFT, 2 runs (76 to 80 atoms): 1 s each on one shared H100.", "rev-vdW-DF2 relaxation of a slab in our DFT code, 9 runs (76 to 80 atoms): 34 to 236 s each on 16 vCPUs (AMD EPYC, Intel Xeon).", "rev-vdW-DF2 single point on a slab in our DFT code, with a search for lower electronic states, 6 runs (76 to 80 atoms): 16 to 1,277 s each on 16 vCPUs (AMD EPYC, Intel Xeon).", "a search for a fragment's poses with the learned potential PET-MAD (68 atoms): 641 s on 16 vCPUs (AMD EPYC).", "a search for a fragment's poses among spectators with the learned potential PET-MAD (80 atoms): 537 s on 16 vCPUs (Intel Xeon).", "r²SCAN+rVV10 single point on a slab in our DFT code, with a search for lower electronic states, 3 runs (76 to 80 atoms): 127 to 378 s each on 16 vCPUs (AMD EPYC, Intel Xeon).", "optB88-vdW single point on a slab in our DFT code, with a search for lower electronic states, 3 runs (76 to 80 atoms): 35 to 38 s each on 16 vCPUs (AMD EPYC).", "RPBE single point on a slab in our DFT code, with a search for lower electronic states, 3 runs (76 to 80 atoms): 25 to 51 s each on 16 vCPUs (AMD EPYC).", "rev-vdW-DF2 force constants of an adsorbate by finite differences in our DFT code (80 atoms): 559 s on 16 vCPUs (Intel Xeon).", "rev-vdW-DF2 relaxation with a molecule's height held in our DFT code, with the learned potential PET-MAD choosing the steps (80 atoms): 133 s on 16 vCPUs (Intel Xeon)."]}